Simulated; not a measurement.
{"formula": "C14H14Br2N6O", "space_group": "P-1", "property": "relaxed structure and formation energy", "method": {"name": "r²SCAN+rVV10", "program": "dft", "known_error": "On molecular and organic crystals with hydrogen in our tests, none with a Hubbard U, it put 14 formation energies 0.1 eV per atom below their measured enthalpies, and made volumes 5% too small, on average. Its competing phases and elements may have used any of our builds. Put on one zero, their energies agreed within 0.13 meV per atom in nine of ten, but about one magnetic run in fifty ended in another state."}, "notes": ["The hull is built from a list of measured and predicted phases of these elements, in the same method. Most of those were relaxed by a learned potential and then loosely by DFT, which in a few left the potential's cell as it was.", "The formation energy leaves out zero-point energy, which matters with so much hydrogen, and in our tests those of compounds rich in N–H bonds lay 0.06 to 0.19 eV per atom below their measured enthalpies.", "The cohesive energy is relative to free atoms, and not to free molecules.", "An organic compound can lie far above the hull and still keep, since its bonds change only over high barriers.", "The groups are judged by their atoms' distances, and leave out bonds to metals.", "A label such as C1 counts that element's sites, in the structure's order.", "The formation energy is relative to graphite, H₂ molecules, O₂ molecules, N₂ molecules and solid Br₂.", "Our list of phases has no other structure of this formula, so none was compared.", "In a crystal of molecules, the gap in r²SCAN+rVV10 was typically 35 to 45% narrower than by G₀W₀ in our tests."], "values": {"formation_energy_eV_per_atom": -0.07, "energy_above_hull_meV_per_atom": 280, "cohesive_energy_eV_per_atom": 4.81, "band_gap_eV": 3.0, "gap_is_direct": true, "least_direct_gap_eV": 3.0, "density_g_per_cm3": 1.86, "volume_Å3_per_atom": 10.69, "magnetic_order": "none", "covalent_groups_of_non_metals_per_formula_unit": {"C7H6BrN3": 2, "H2O": 1}, "dimensions_of_bonding": 0, "is_polar": false, "nearest_neighbours_Å": {"H–O": 0.98, "H–N": 1.03, "C–H": 1.08, "C–N": 1.32, "C–C": 1.38, "C–Br": 1.89}, "neighbours": {"C1 and C9": "1 H at 1.08 Å and 2 C at 1.38 to 1.40 Å (C–C–C 116°)", "C2 and C12": "2 C at 1.38 to 1.41 Å (122° apart) and 1 Br at 1.89 to 1.90 Å", "C3 and C7": "3 H at 1.09 Å and 1 C at 1.48 Å", "C4 and C11": "3 C at 1.39 to 1.42 Å", "C5 and C10": "1 N at 1.32 Å and 2 C at 1.42 to 1.48 Å", "C6 and C14": "1 H at 1.08 to 1.09 Å, 1 N at 1.33 Å and 1 C at 1.41 Å (N–C–C 123°)", "C8 and C13": "2 N at 1.34 to 1.35 Å and 1 C at 1.41 to 1.42 Å", "H1, H2, H3, H4, H5, H6, H7, H8, H9 and H14": "1 C at 1.08 to 1.09 Å", "H10 and H13": "1 O at 0.98 Å, facing 1 N at 1.81 Å (O–H···N 165 to 169°)", "H11": "1 N at 1.04 Å, facing 1 O at 1.68 Å (N–H···O 169°)", "H12": "1 N at 1.03 Å, facing 1 N at 1.86 Å (N–H···N 176°)", "O": "2 H at 0.98 Å (107° apart)", "N1 and N5": "2 C at 1.33 to 1.34 Å (115° apart)", "N2 and N4": "1 C at 1.32 Å and 1 N at 1.36 Å (C–N–N 108 to 109°)", "N3 and N6": "1 H at 1.03 to 1.04 Å, 1 C at 1.35 Å and 1 N at 1.36 Å (C–N–N 110 to 111°)", "Br1 and Br2": "1 C at 1.89 to 1.90 Å"}, "lowest_mixture_of_other_formulas": [{"formula": "NH4Br", "space_group": "P-43m", "share_of_atoms": 0.324, "formation_energy_eV_per_atom": -0.6, "structure_is_from": "the Materials Project"}, {"formula": "C", "share_of_atoms": 0.324}, {"formula": "C3H6N6", "space_group": "P2_1/c", "share_of_atoms": 0.203, "formation_energy_eV_per_atom": -0.23}, {"formula": "NH4CH2O2N", "space_group": "Ibam", "share_of_atoms": 0.149, "formation_energy_eV_per_atom": -0.731, "structure_is_from": "the Materials Project"}], "energy_above_that_mixture_meV_per_atom": 280}, "structure": {"cell": {"a": 6.962, "b": 7.538, "c": 16.258, "alpha": 99.14, "beta": 96.64, "gamma": 107.57}, "sites": [["C", "2i", 0.0109, 0.3708, 0.3327], ["C", "2i", 0.0124, 0.765, 0.6179], ["C", "2i", 0.0263, 0.412, 0.8322], ["C", "2i", 0.09, 0.6925, 0.7509], ["C", "2i", 0.1149, 0.6118, 0.8232], ["C", "2i", 0.1312, 0.9559, 0.6508], ["C", "2i", 0.2273, 0.2076, 0.0454], ["C", "2i", 0.205, 0.8876, 0.7782], ["C", "2i", 0.3207, 0.1071, 0.2385], ["C", "2i", 0.3408, 0.3283, 0.1283], ["C", "2i", 0.3711, 0.2749, 0.2075], ["C", "2i", 0.391, 0.1268, 0.3235], ["C", "2i", 0.4876, 0.4463, 0.2648], ["C", "2i", 0.4926, 0.6954, 0.625], ["H", "2i", 0.0706, 0.3155, 0.7864], ["H", "2i", 0.0631, 0.1842, 0.0406], ["H", "2i", 0.1021, 0.518, 0.3582], ["H", "2i", 0.1405, 0.6322, 0.179], ["H", "2i", 0.0776, 0.3968, 0.8958], ["H", "2i", 0.1478, 0.059, 0.6103], ["H", "2i", 0.2353, 0.9703, 0.198], ["H", "2i", 0.2496, 0.0691, 0.0376], ["H", "2i", 0.2807, 0.2753, -0.006], ["H", "2i", 0.3234, 0.7649, -0.0017], ["H", "2i", 0.4085, 0.0289, 0.8964], ["H", "2i", 0.3956, 0.2719, 0.7607], ["H", "2i", 0.3846, 0.684, 0.078], ["H", "2i", 0.4383, 0.6864, 0.5586], ["O", "2i", 0.3694, 0.7985, 0.06], ["N", "2i", 0.2277, 0.0193, 0.7306], ["N", "2i", 0.2344, 0.7466, 0.8869], ["N", "2i", 0.2866, 0.9144, 0.8606], ["N", "2i", 0.4317, 0.5138, 0.1375], ["N", "2i", 0.443, 0.5347, 0.6532], ["N", "2i", 0.4819, 0.4142, 0.7799], ["Br", "2i", 0.125, 0.3046, 0.4957], ["Br", "2i", 0.3347, 0.9131, 0.3757]], "relaxed_in": "r²SCAN+rVV10", "before_relaxation": {"source": "a measured one from the Crystallography Open Database", "space_group": "P-1", "cell": {"a": 7.088, "b": 7.556, "c": 16.528, "alpha": 98.27, "beta": 97.05, "gamma": 107.89}, "sites": [["C", "2i", 0.0035, 0.3692, 0.332], ["C", "2i", 0.0153, 0.7662, 0.62], ["C", "2i", 0.042, 0.4105, 0.8306], ["C", "2i", 0.0986, 0.6934, 0.7503], ["C", "2i", 0.127, 0.6121, 0.8213], ["C", "2i", 0.1313, 0.9571, 0.6515], ["C", "2i", 0.2102, 0.1986, 0.0579], ["C", "2i", 0.2111, 0.8866, 0.7768], ["C", "2i", 0.3198, 0.1043, 0.2484], ["C", "2i", 0.3273, 0.3232, 0.1381], ["C", "2i", 0.3679, 0.2705, 0.2159], ["C", "2i", 0.3963, 0.1236, 0.3308], ["C", "2i", 0.4841, 0.441, 0.2709], ["C", "2i", 0.4863, 0.6987, 0.6201], ["H", "2i", 0.0547, 0.3268, 0.782], ["H", "2i", 0.0658, 0.1707, 0.0581], ["H", "2i", 0.0814, 0.4983, 0.3533], ["H", "2i", 0.1005, 0.6187, 0.1649], ["H", "2i", 0.1161, 0.3913, 0.8808], ["H", "2i", 0.1395, 0.0451, 0.6153], ["H", "2i", 0.239, 0.9851, 0.2153], ["H", "2i", 0.241, 0.08, 0.0509], ["H", "2i", 0.2468, 0.2632, 0.0119], ["H", "2i", 0.3471, 0.7529, 0.0033], ["H", "2i", 0.3697, 0.0232, 0.8873], ["H", "2i", 0.4221, 0.2999, 0.7544], ["H", "2i", 0.4225, 0.7111, 0.0807], ["H", "2i", 0.4373, 0.6936, 0.5633], ["O", "2i", 0.38, 0.7907, 0.0572], ["N", "2i", 0.2304, 0.0211, 0.7294], ["N", "2i", 0.2455, 0.7447, 0.8838], ["N", "2i", 0.2943, 0.9131, 0.8566], ["N", "2i", 0.4151, 0.5075, 0.1447], ["N", "2i", 0.4409, 0.5386, 0.6487], ["N", "2i", 0.4903, 0.4203, 0.7743], ["Br", "2i", 0.1225, 0.302, 0.4918], ["Br", "2i", 0.3442, 0.911, 0.3833]]}}, "measured": ["Measured at 120 K: a = 7.088 Å, b = 7.556 Å, c = 16.528 Å, α = 98.27°, β = 97.05° and γ = 107.89° (Inorganic Chemistry, 2011; COD 4326907). The relaxed volume is 3.6% smaller. In the measured cell, the relaxed fractional coordinates put every atom but H within 0.26 Å of its measured place, and every H within 0.41 Å. A measured place of H is often rough, above all where it was found with X-rays, which hardly see H and put it too near the atom that it is bonded to."], "notes_on_the_results": {"notes": ["DFT reaches this structure both by itself and after a learned potential has taken the relaxation's first steps. No distortion of lower symmetry was looked for, except any that an order of spins or orbitals brings, so the crystal may be unstable against one.", "The strongest bonds, judged by their lengths, form separate C₇H₆N₃Br and H₂O groups, and the shortest contact between those is H–O at 1.68 Å. Between atoms other than H it is O–N at 2.71 Å.", "No moments survive from a start with parallel spins.", "The band gap is direct, at the zone-boundary point k = (0, 0.5, 0). The valence bands are as high at a point near k = (−0.18, 0.48, 0.03), to within 0.01 eV. Here k is in the reciprocal axes of the conventional cell."]}, "run_times": {"relaxation_and_ground_state": ["The learned potential PET-MAD, first guess at the structure, which DFT may not use (74 atoms): 39 s on 4 vCPUs (Intel Xeon).", "r²SCAN+rVV10 single point, 2 runs (74 atoms, 18 k-points, spin-polarised): 29 to 30 s each on 16 vCPUs (Intel Xeon).", "r²SCAN+rVV10 relaxation, 5 runs (74 atoms): from 22 s (18 k-points, 2 steps) to 1.8 min (18 k-points, 16 steps) on 16 vCPUs (Intel Xeon), summing to 4.4 min.", "r²SCAN+rVV10 single point with band energies, 3 runs (74 atoms, 18 k-points): from 24 s (bands at 15 k-points) to 69 s (bands at 60 k-points) on 16 vCPUs (Intel Xeon), summing to 2.2 min.", "Together these used 2.1 vCPU-hours."]}}